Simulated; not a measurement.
{"formula": "RbBi2", "space_group": "Fd-3m", "property": "relaxed structure and ground state", "method": {"name": "PBE", "program": "dft", "in_general": "The crystal is relaxed with density functional theory in a plane-wave PAW code, using PBE, a GGA functional, with spin. DFT starts from a learned potential's guess (PET-MAD or PET-OMat) where that lies near the starting structure, and from the starting structure too where the guess goes far. A few collinear magnetic orders are tried wherever a moment survives, and the relaxation keeps the starting symmetry unless such an order lowers it. All this is at 0 K, for perfectly ordered crystals, without zero-point energy, spin–orbit coupling, a Hubbard U or long-range dispersion forces."}, "values": {"volume_Å3_per_atom": 38.09, "density_g_per_cm3": 7.32, "formation_energy_eV_per_atom": -0.307, "band_gap_eV": 0.0, "magnetic_order": "none"}, "structure": {"origin_choice": 2, "cell": {"a": 9.705}, "sites": [["Rb", "8a", 0.125, 0.125, 0.125], ["Bi", "16d", 0.5, 0.5, 0.5]], "relaxed_in": "PBE", "starting_structure": "a calculated one from the Materials Project", "before_relaxation": {"space_group": "Fd-3m", "origin_choice": 2, "cell": {"a": 9.603}, "sites": [["Rb", "8a", 0.125, 0.125, 0.125], ["Bi", "16d", 0.5, 0.5, 0.5]]}}, "notes_on_the_results": {"notes": ["Relaxed RbBi₂: space group Fd-3m, 6 atoms in the primitive cell, 38.09 Å³ per atom, 7.32 g/cm³", "Neighbours: Rb has 12 Bi at 4.02 Å and 4 Rb at 4.20 Å. Bi has 6 Bi at 3.43 Å and 6 Rb at 4.02 Å.", "Formation energy: −0.307 eV per atom, from bcc Rb (space group Im-3m) and rhombohedral Bi (space group R-3m).", "Magnetism: no moments. No lower state came from starting with parallel or opposed spins.", "Band gap (PBE): none, so it is a metal. The density of states at the Fermi level, averaged over about 0.1 eV, is 0.44 per eV per atom."]}, "run_times": {"this_calculation": ["PBE single point, 8 runs: from 3 s (6 atoms, 6×6×6 k-mesh, light settings) to 14 s (12 atoms, 108 k-points, spin-polarised, light settings) on 4 vCPUs (AMD EPYC), summing to 53 s.", "PBE relaxation, 2 runs (6 atoms): 6 s (6×6×6 k-mesh, 5 steps) and 6 s (432 k-points, 4 steps) on 4 vCPUs (AMD EPYC).", "PBE single point with band energies, 2 runs (6 atoms, bands at 45 k-points): 7 s (6×6×6 k-mesh) and 7 s (432 k-points) on 4 vCPUs (AMD EPYC).", "Together these used 5.3 vCPU-minutes."]}}